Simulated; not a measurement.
{"formula": "LiNbO3", "space_group": "R3c", "property": "an insulator's onset of absorption, refractive index and limiting solar efficiency", "method": {"name": "an absorption spectrum, starting from the crystal as relaxed in r²SCAN", "program": "dft", "settings": {"gap": "own", "wavelength": 589, "thickness": 500}, "run_in": "r²SCAN", "by_quantity": ["optical gap: r²SCAN with independent particles and r²SCAN's gap, where absorption reaches 1 per μm; by direct transitions alone, 0.08 eV above the indirect gap", "birefringence: r²SCAN with independent particles and r²SCAN's gap, at 589 nm; in size", "birefringence: r²SCAN with independent particles and r²SCAN's gap, at long wavelengths; in size", "electronic permittivity: r²SCAN with independent particles and r²SCAN's gap; a mean over directions", "refractive index: r²SCAN with independent particles and r²SCAN's gap, at 589 nm; a mean over directions", "refractive index: r²SCAN with independent particles and r²SCAN's gap, at long wavelengths; a mean over directions"], "in_general": "Direct transitions are summed as independent particles, usually on r²SCAN's bands, and all are moved by one shift, to the chosen method's least direct gap. Excitons, local fields, phonons and spin–orbit coupling are left out. Abbe numbers are typically a quarter too high, and absorption near the edge is often only half the measured. The DFT code gives the shifted dielectric function and the gap's transitions, from few k-points, since it interpolates by k·p theory. Our own scripts work out the absorption, indices, Kane energy and a film's limiting efficiency under NREL's ASTM G173 spectrum."}, "values": {"photon_energy_at_which_absorption_reaches_1_per_μm_in_eV": "4.08 (by direct transitions alone, 0.08 eV above the indirect gap)", "height_of_the_onset_of_absorption_above_the_band_gap_in_eV": 0.08, "Kane_energy_of_the_transition_across_the_least_direct_gap_in_eV": 0.33, "spread_of_the_onset_of_absorption_between_polarisations_in_eV": 0.04, "absorption_coefficient_at_589_nm_in_per_μm": 0, "limiting_solar_efficiency_of_a_film_500_nm_thick_in_%": 0.0, "refractive_index_at_589_nm": 2.38, "refractive_index_at_589_nm_if_that_lies_below_the_direct_gap": 2.38, "long-wave_refractive_index_by_independent_particles": 2.28, "electronic_permittivity_by_independent_particles": 5.2, "birefringence_at_589_nm": 0.126, "birefringence_at_589_nm_if_that_lies_below_the_direct_gap": 0.126, "long-wave_birefringence_by_independent_particles": 0.11, "Abbe_number": 16.5}, "structure": {"cell": {"a": 5.138, "c": 13.885}, "sites": [["Li", "6a", 0, 0, 0], ["Nb", "6a", 0, 0, 0.218], ["O", "18b", 0.0448, 0.3436, 0.281]], "relaxed_in": "r²SCAN", "starting_structure": "a measured one from the Crystallography Open Database"}, "notes_on_the_results": {"notes": ["Optical spectrum by independent particles, in the DFT code with r²SCAN, without excitons, local fields, phonons or spin–orbit coupling. The least direct gap is the same as in r²SCAN, 4.07 eV. The band gap in r²SCAN is 4.00 eV, and without phonons nothing is absorbed between the two.", "The transition across r²SCAN's least direct gap, at Γ, is weak: its Kane energy 2|p|²/m is 0.33 eV, as a mean over polarisations (0.50 across c and 0.00 along c). Both ends of the gap are degenerate there, and the Kane energy is for one state at one end, summed over those at the other. If their numbers differ, that one state is at the end with fewer. The first one at that point whose mean Kane energy is 1 eV or more lies 0.88 eV higher.", "Averaged over polarisations, absorption reaches 1 per μm (10⁴ cm⁻¹) at 4.08 eV, which is 0.08 eV above the band gap of 4.00 eV, and 10 per μm at 4.29 eV. At 589 nm (2.10 eV) there is none.", "The polarisations' onsets lie close together: their spread, from where one reaches 1 per μm to where all do, is 0.04 eV.", "Up to 11 eV, the mean ε₂ has peaks of 8.8 at 4.7 eV, 10 at 5.5 eV and 5.8 at 9.1 eV.", "With the ions held, the mean permittivity is 5.20 in the static limit, for a long-wave index of 2.28 and a birefringence of 0.110. At 589 nm the mean refractive index is 2.38 (2.43 across c and 2.30 along c), with a birefringence of 0.126. The mean index rises by 0.0839 from 656 to 486 nm, for an Abbe number of 16.5.", "So wide a gap takes little sunlight: a film 500 nm thick would have a limiting efficiency of 0.0%."]}, "run_times": {"this_calculation": ["r²SCAN single point with independent-particle optics, 2 runs (10 atoms, 196 k-points): 15 s (1 k-point for the optics, 27 empty bands) and 2.0 min (36 empty bands) on 4 vCPUs."]}}